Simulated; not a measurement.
{"formula": "MoRuP", "space_group": "Pnma", "property": "relaxed structure and formation energy", "method": {"name": "r²SCAN", "program": "dft", "known_error": "On compounds other than oxides and halides in our tests, it missed measured formation enthalpies by 0.06 eV per atom and volumes by 1.6% on average. Its competing phases and elements may have used one too. Put on one zero, their energies agreed within 0.13 meV per atom in nine of ten, but about one magnetic run in fifty ended in another state."}, "notes": ["A learned potential took the relaxation's first steps, and DFT finished it. No distortion of lower symmetry was looked for, except any that an order of spins or orbitals brings, so the crystal may be unstable against one.", "The hull is built from a list of measured and predicted phases of these elements, in the same method. Most of those were relaxed by a learned potential and then loosely by DFT, which in a few left the potential's cell as it was.", "In our tests the cohesive energies of 22 transition metals missed by 0.4 eV per atom on average, and a compound carries its elements' errors in proportion.", "The states at the Fermi level are averaged over about 0.1 eV.", "The measured crystal that matches it was made under high pressure, and may be only metastable at normal pressure.", "The formation energy is relative to bcc Mo, hcp Ru and black P (measured enthalpies usually start from red P or else from white P, which lies higher).", "r²SCAN can give a metal moments that are too large, or that the real one lacks, and can choose the wrong order."], "caution": "Some of these results are doubtful; see the notes after them.", "values": {"formation_energy_eV_per_atom": -0.562, "energy_above_hull_meV_per_atom": 0, "cohesive_energy_eV_per_atom": 5.67, "band_gap_eV": 0.0, "states_at_fermi_level_per_eV_per_atom": 0.41, "unenhanced_sommerfeld_coefficient_mJ_per_K2_per_mol_of_atoms": 0.96, "density_g_per_cm3": 9.36, "volume_Å3_per_atom": 13.49, "magnetic_order": "antiferromagnetic", "kind_of_order_is_decided_in_this_method": true, "net_moment_μB_per_formula_unit": 0.0, "dimensions_of_bonding": 3, "is_polar": false, "nearest_neighbours_Å": {"Ru–P": 2.3, "Mo–P": 2.45}, "neighbours": {"Mo": "5 P (1 at 2.45, 2 at 2.61 and 2 at 2.75 Å), 6 Ru (2 at 2.84, 2 at 2.86 and 2 at 2.87 Å) and 4 Mo (2 at 3.03 and 2 at 3.26 Å)", "Ru": "4 P (1 at 2.30, 1 at 2.35 and 2 at 2.38 Å), 2 Ru at 2.74 Å and 6 Mo (2 at 2.84, 2 at 2.86 and 2 at 2.87 Å) [RuP₄ tetrahedron, angles 100 to 116°]", "P": "4 Ru (1 at 2.30, 1 at 2.35 and 2 at 2.38 Å) and 5 Mo (1 at 2.45, 2 at 2.61 and 2 at 2.75 Å)"}, "lowest_mixture_of_other_formulas": [{"formula": "MoRu3P2", "space_group": "Pmc2_1", "share_of_atoms": 0.667, "formation_energy_eV_per_atom": -0.546, "structure_is_from": "Alexandria"}, {"formula": "Mo3P", "space_group": "I-42m", "share_of_atoms": 0.222, "formation_energy_eV_per_atom": -0.357, "structure_is_from": "the Materials Project"}, {"formula": "MoP", "space_group": "P-6m2", "share_of_atoms": 0.111, "formation_energy_eV_per_atom": -0.709, "structure_is_from": "the Materials Project"}], "energy_above_that_mixture_meV_per_atom": -40}, "measured": ["Measured at an unlisted temperature: a = 6.035 Å, b = 3.853 Å and c = 6.944 Å (Wong-Ng et al., Physical Review B 67, 144523, 2003; COD 1532784). That crystal was made under high pressure. The relaxed volume is 0.3% larger. In the measured cell, the relaxed fractional coordinates put every atom within 0.03 Å of its measured place.", "The measured superconducting critical temperature is 15.5 K (quoted by Ruan et al., arXiv:1711.05474, 2017).", "Measured: band gap 0 eV (Co2P type, a metal, no gap)."], "structure": {"cell": {"a": 6.105, "b": 3.818, "c": 6.945}, "sites": [["Mo", "4c", 0.0264, 0.25, 0.1676], ["Ru", "4c", 0.1419, 0.25, 0.5673], ["P", "4c", 0.2605, 0.25, 0.8818]], "relaxed_in": "r²SCAN", "before_relaxation": {"source": "a measured one from the Crystallography Open Database", "space_group": "Pnma", "cell": {"a": 6.035, "b": 3.853, "c": 6.944}, "sites": [["Mo", "4c", 0.0262, 0.25, 0.1705], ["Ru", "4c", 0.1418, 0.25, 0.5675], ["P", "4c", 0.2567, 0.25, 0.8823]]}}, "notes_on_the_results": {"notes": ["Through its 5 P, Mo shares edges with 6 Mo and 6 Ru, and corners with 8 Mo (Mo–P–Mo 136 to 139°) and 8 Ru. Through its 4 P, Ru shares edges with 6 Mo and 2 Ru, and corners with 8 Mo and 8 Ru (Ru–P–Ru 107 to 126°).", "Learned potentials relaxed some other structures of this formula and put them higher, and DFT didn't calculate them, so one may still be lower. The nearest is in space group P-62m, and is estimated to lie about 40 meV per atom higher.", "The relaxed crystal is itself among the listed phases, one from the Materials Project, and the Materials Project or the COD lists a sample in its space group."]}, "run_times": {"relaxation_and_ground_state": ["The learned potential PET-MAD, first guess at the structure, which DFT may not use (12 atoms): 14 s on 4 vCPUs (Intel Xeon).", "r²SCAN single point, 2 runs (12 atoms): 9 s (60 k-points, spin-polarised) and 10 s (280 k-points, light settings) on 4 vCPUs (AMD EPYC).", "r²SCAN single point, 16 runs (spin-polarised): from 6 s (12 atoms, 300 k-points, light settings) to 23 s (24 atoms, 160 k-points, light settings) on 16 vCPUs (AMD EPYC), summing to 3.4 min.", "r²SCAN relaxation, 5 runs: from 12 s (12 atoms, 224 k-points, 9 steps) to 45 s (24 atoms, 120 k-points, spin-polarised, 8 steps) on 16 vCPUs (AMD EPYC), summing to 2.3 min.", "r²SCAN single point, 4 runs (24 atoms, spin-polarised, light settings): from 37 s (150 k-points) to 63 s (189 k-points) on 16 vCPUs (AMD EPYC), summing to 3.4 min.", "r²SCAN single point with band energies (12 atoms, 540 k-points, bands at 378 k-points, spin-polarised): 33 s on 16 vCPUs (AMD EPYC).", "Together these used 2.6 vCPU-hours."]}}